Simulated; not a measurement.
{"material": "amorphous SiO₂/largely crystalline HfO₂ with an oxide layer of 50% Al and 50% Ta, at 10.9×10¹⁴ cations/cm²", "family": "thinner and thicker dipole layers between amorphous silica and largely crystalline hafnia", "design": {"dopant": "Ta", "codopant": "Al", "share": 50, "cations": 12}, "added_cations_1e14_per_cm2": {"Al": 5.44, "Ta": 5.44}, "method": "Learned potentials made this structure. NEP89 quenched the two films, and PET-MAD relaxed them, and then, with every mass set to 25 u, melted the middle of the stack at 5000 K, held it at 3200 K for 4.5 ps, cooled it to 1400 K in 9 ps and then to 100 K, and relaxed it. r²SCAN at 500 eV (PAW, Γ point, dipole correction) then relaxed it for up to 12 steps, towards 0.12 eV/Å. Atoms tagged 0 stayed where the potentials put them, and those tagged 2 moved as one body. The undoped stacks' and crystalline oxides' values were calculated beforehand in the DFT code, with the same PAW files. A threshold shift is the vacuum step of a blank, which is the same stack with a layer of HfO₂, less this stack's. The blank's layer has as many cations as this one. What HSE06 adds to the blank is taken from a blank with eight. No cell was tested for whether bonds still join the silica to the hafnia.", "check_against_measurements": "At this dose the method failed its check. With La, Al and Y, mean shifts from the blank were 0.37 V off, where predicting no shift gives 0.29, though the three came out in the measured order. From the stack with no layer, which wasn't the check's zero, they were 0.20 V off. The measured values were interpolated or scaled from other doses, and the other elements and quantities are unchecked at this one. Measured with Al alone, in other stacks: +40 mV for each 10¹⁴/cm² (Suarez-Segovia et al., IEEE Electron Device Letters), and +0.12 V for 0.56 nm of its oxide (Zheng et al., IEEE Transactions on Electron Devices, 2022). Measured with Ta alone, in other stacks: about +0.1 V from a cap of unknown dose (Sato et al., VLSI Symposium 2008).", "limits": "There is no silicon channel, gate metal or fixed charge, and the layer was put at the interface by hand. The potentials have no explicit long-range electrostatics. PET-MAD's energies favour large dipoles more than r²SCAN's do, so it probably exaggerates differences between layers. The slab's free faces can set its gap. The melt's height is fixed by an assumed volume for each oxide, which the added thickness mostly repeats.", "note": "This is one small glass. Its step scatters from glass to glass by 0.6 to 1.2 V, depending on the layer, so only the mean of many is a prediction. A state's shares are as the DFT code divides it among the atoms, and another division would give other shares.", "zero_of_the_shifts": "The blank only adds HfO₂ to HfO₂, which should shift nothing, yet its vacuum step lies 0.41 ± 0.05 V from that of the stack with no layer, for an unknown cause. So the zero of these shifts is unsure by about that much, and those from the blank were mostly more negative than the measured ones.", "threshold_shift_of_all_cells_V": {"mean": 0.024, "standard_error": 0.073, "cells": 128, "mean_from_the_stack_with_no_layer": 0.434}, "r2SCAN": {"vacuum_step_hafnia_less_silica_eV": -2.056, "slab_gap_eV": 3.987, "highest_filled_state_shares": {"O": 0.96, "Si": 0.0, "Hf": 0.02, "Ta": 0.01, "Al": 0.0}, "lowest_empty_state_shares": {"O": 0.41, "Si": 0.0, "Hf": 0.56, "Ta": 0.02, "Al": 0.0}, "threshold_shift_V": 1.026, "largest_force_left_eV_per_angstrom": 0.092, "dopants": {"Al": {"effective_coordination_number": 4.24, "oxygen_bond_angstrom": 1.793, "share_of_its_oxygens_on_Si": 0.14, "share_of_its_oxygens_on_Hf": 0.43}, "Ta": {"effective_coordination_number": 4.99, "oxygen_bond_angstrom": 1.945, "share_of_its_oxygens_on_Si": 0.07, "share_of_its_oxygens_on_Hf": 0.57}}, "Si_O_Si_bridges": 45, "oxygens_on_one_Si": 6, "O_O_bonds": 0}, "structure_from_the_learned_potentials": {"cell_angstrom": [10.5, 10.5, 31.0], "elements": "O Si O Si O O Si Si O Si O Si O O O O Si O O O O Si Si O O O Si O O O O O Si O O O O Si O O O O Si O O Si Si Si O O O Si O O Si O O O O O O Si Si O O O O O Si Si Si Si O Hf O O Hf O O O Hf Hf O O O Hf O Hf O Hf O O Hf O O O O Hf O O O O O Hf Hf O O Hf Hf O O Hf Hf O Hf O O Hf O O O O O O O O Hf O Hf O Hf O O O O O O Hf O O O Hf Hf Hf Ta Al Al O O Ta O O O O O O O O Al O O Ta O O Ta Al Ta O O Al O O O O O O O Al Ta O", "tags": "001110000111110001010111100110010101011101101011111100110110000000000011112222222112121111212222121111112121222222222121111222211122121211112111111111111111111111111111111111111111", "positions_angstrom": [[10.264, 2.8, 5.662], [2.263, 7.018, 7.207], [2.831, 4.999, 16.11], [8.764, 0.851, 13.708], [4.073, 7.141, 11.194], [3.798, 2.827, 8.452], [10.419, 5.594, 7.702], [8.931, 3.667, 6.171], [3.517, 6.931, 6.204], [4.953, 7.08, 12.607], [5.616, 2.137, 10.122], [3.948, 2.325, 9.983], [8.212, 4.35, 11.826], [3.757, 1.918, 14.945], [2.628, 7.058, 8.787], [5.298, 7.05, 8.028], [6.586, 6.3, 8.62], [10.258, 0.157, 13.868], [7.691, 7.498, 8.685], [8.651, 6.689, 10.936], [1.378, 5.684, 7.024], [1.033, 10.315, 12.874], [6.171, 10.009, 12.592], [9.092, 2.512, 10.133], [0.678, 0.063, 11.321], [4.754, 1.205, 6.51], [3.985, 2.627, 6.847], [6.299, 10.162, 10.983], [2.394, 0.568, 13.241], [5.816, 10.239, 8.481], [1.142, 0.468, 6.293], [1.274, 6.694, 14.986], [9.658, 3.0, 8.732], [3.425, 7.776, 17.673], [2.437, 2.69, 6.299], [0.384, 3.636, 11.669], [10.167, 6.987, 8.479], [7.426, 5.685, 11.375], [2.994, 3.172, 10.977], [5.628, 8.526, 12.879], [7.506, 3.908, 5.385], [1.664, 8.27, 10.731], [5.455, 0.488, 9.906], [3.308, 9.922, 7.603], [8.972, 2.039, 12.654], [5.055, 7.336, 6.44], [0.665, 9.416, 10.165], [9.043, 7.507, 9.573], [6.468, 5.592, 10.064], [7.64, 10.282, 13.23], [9.621, 8.911, 10.086], [1.918, 4.21, 11.719], [1.452, 8.335, 6.699], [1.031, 9.946, 8.699], [2.63, 7.006, 10.41], [3.798, 0.664, 10.086], [5.306, 8.948, 6.217], [1.96, 5.606, 10.873], [6.335, 6.097, 12.539], [5.923, 6.235, 5.575], [10.247, 4.506, 8.885], [1.723, 9.815, 7.277], [6.281, 4.722, 6.146], [6.855, 5.044, 7.635], [4.933, 3.802, 6.218], [8.547, 2.899, 7.554], [9.44, 5.187, 6.481], [0.447, 2.175, 8.147], [0.943, 2.064, 6.578], [4.836, 10.209, 7.175], [3.797, 0.544, 14.079], [9.327, 3.184, 11.599], [0.566, 4.462, 21.837], [9.194, 7.148, 21.624], [0.633, 6.37, 25.552], [0.628, 8.812, 25.613], [9.382, 2.424, 25.19], [2.379, 6.419, 23.593], [4.128, 6.369, 25.55], [2.38, 1.172, 23.609], [2.379, 7.665, 25.182], [2.626, 5.84, 18.013], [5.183, 4.237, 15.262], [9.379, 9.144, 23.8], [9.988, 2.165, 20.039], [5.882, 2.424, 25.191], [6.956, 9.671, 16.804], [5.614, 2.065, 21.619], [6.725, 7.046, 15.575], [2.585, 7.428, 21.586], [5.876, 6.423, 23.592], [7.963, 4.124, 19.433], [0.632, 5.006, 24.075], [2.38, 3.89, 23.794], [7.631, 8.812, 25.615], [0.63, 3.568, 25.61], [7.542, 10.29, 21.99], [9.38, 7.668, 25.183], [5.661, 1.537, 19.741], [4.432, 0.07, 21.939], [2.825, 9.143, 20.363], [3.92, 5.239, 22.033], [6.236, 6.123, 19.498], [9.003, 3.683, 21.035], [4.13, 10.258, 24.091], [0.577, 0.088, 21.862], [9.383, 6.42, 23.596], [8.751, 2.75, 16.537], [7.631, 10.26, 24.093], [5.882, 3.894, 23.796], [7.631, 1.126, 25.568], [2.38, 2.421, 25.191], [0.63, 10.258, 24.092], [9.384, 3.89, 23.792], [7.633, 5.006, 24.072], [0.633, 1.124, 25.568], [4.128, 8.81, 25.611], [9.13, 0.36, 20.794], [4.131, 1.124, 25.567], [4.647, 7.678, 21.636], [3.408, 2.469, 21.449], [7.76, 2.275, 21.56], [1.755, 4.14, 19.178], [5.881, 9.148, 23.804], [7.634, 3.569, 25.606], [5.881, 1.176, 23.609], [5.879, 7.666, 25.182], [8.309, 7.255, 17.752], [5.97, 9.154, 21.37], [0.66, 7.514, 21.794], [4.13, 5.006, 24.074], [2.379, 9.144, 23.8], [7.823, 5.189, 21.975], [9.381, 1.17, 23.61], [7.213, 7.626, 21.661], [7.628, 6.371, 25.546], [7.87, 0.117, 19.234], [2.42, 4.204, 21.096], [9.286, 6.296, 19.822], [9.288, 8.782, 20.412], [4.129, 3.567, 25.607], [5.987, 3.509, 18.784], [2.408, 0.578, 21.21], [5.869, 5.933, 21.389], [6.338, 0.337, 18.107], [2.665, 5.672, 14.44], [3.338, 9.252, 16.474], [4.017, 6.598, 13.813], [8.254, 4.195, 15.116], [3.858, 3.163, 16.36], [5.088, 0.608, 13.097], [5.625, 9.254, 19.427], [4.148, 10.214, 17.719], [10.102, 3.803, 17.597], [9.067, 7.856, 14.726], [9.682, 8.942, 16.753], [2.291, 4.472, 13.25], [3.946, 9.71, 14.952], [0.329, 10.218, 17.206], [1.899, 1.352, 19.511], [2.202, 2.54, 17.071], [0.35, 8.248, 14.95], [5.626, 3.883, 20.785], [4.252, 4.412, 18.112], [0.844, 2.583, 18.404], [3.926, 8.974, 18.958], [6.743, 5.205, 15.506], [1.132, 8.742, 13.305], [1.562, 9.47, 16.16], [7.805, 5.819, 18.748], [5.082, 2.142, 17.346], [2.723, 6.192, 20.076], [0.813, 6.839, 18.075], [0.453, 9.583, 18.806], [8.418, 1.39, 15.157], [6.99, 4.83, 17.334], [7.363, 2.08, 17.739], [7.951, 8.225, 16.194], [9.951, 7.952, 18.659], [10.294, 1.344, 17.189]]}, "structure_after_r2SCAN": {"cell_angstrom": [10.5, 10.5, 31.0], "elements": "O Si O Si O O Si Si O Si O Si O O O O Si O O O O Si Si O O O Si O O O O O Si O O O O Si O O O O Si O O Si Si Si O O O Si O O Si O O O O O O Si Si O O O O O Si Si Si Si O Hf O O Hf O O O Hf Hf O O O Hf O Hf O Hf O O Hf O O O O Hf O O O O O Hf Hf O O Hf Hf O O Hf Hf O Hf O O Hf O O O O O O O O Hf O Hf O Hf O O O O O O Hf O O O Hf Hf Hf Ta Al Al O O Ta O O O O O O O O Al O O Ta O O Ta Al Ta O O Al O O O O O O O Al Ta O", "tags": "001110000111110001010111100110010101011101101011111100110110000000000011112222222112121111212222121111112121222222222121111222211122121211112111111111111111111111111111111111111111", "positions_angstrom": [[10.264, 2.8, 5.662], [2.263, 7.018, 7.207], [2.991, 5.013, 16.045], [8.884, 0.826, 13.683], [4.118, 7.156, 11.166], [3.798, 2.827, 8.452], [10.419, 5.594, 7.702], [8.931, 3.667, 6.171], [3.517, 6.931, 6.204], [5.017, 7.097, 12.564], [5.653, 2.149, 10.093], [3.987, 2.314, 9.972], [8.26, 4.344, 11.816], [3.953, 1.985, 14.836], [2.628, 7.058, 8.787], [5.298, 7.05, 8.028], [6.586, 6.3, 8.62], [10.383, 0.127, 13.831], [7.691, 7.498, 8.685], [8.671, 6.691, 10.926], [1.378, 5.684, 7.024], [1.179, 10.338, 12.841], [6.295, 10.008, 12.532], [9.123, 2.5, 10.142], [0.76, 0.059, 11.305], [4.754, 1.205, 6.51], [3.985, 2.627, 6.847], [6.419, 10.177, 10.93], [2.508, 0.66, 13.19], [5.816, 10.239, 8.481], [1.142, 0.468, 6.293], [1.38, 6.707, 14.956], [9.658, 3.0, 8.732], [3.652, 7.786, 17.565], [2.437, 2.69, 6.299], [0.438, 3.638, 11.669], [10.167, 6.987, 8.479], [7.466, 5.672, 11.357], [3.05, 3.16, 10.982], [5.727, 8.532, 12.81], [7.506, 3.908, 5.385], [1.668, 8.242, 10.729], [5.509, 0.499, 9.9], [3.308, 9.922, 7.603], [9.066, 2.036, 12.657], [5.055, 7.336, 6.44], [0.686, 9.401, 10.161], [9.051, 7.518, 9.563], [6.487, 5.584, 10.064], [7.754, 10.265, 13.197], [9.634, 8.916, 10.095], [1.977, 4.2, 11.706], [1.452, 8.335, 6.699], [1.031, 9.946, 8.699], [2.662, 7.002, 10.402], [3.853, 0.655, 10.111], [5.306, 8.948, 6.217], [2.016, 5.595, 10.868], [6.383, 6.086, 12.532], [5.923, 6.235, 5.575], [10.247, 4.506, 8.885], [1.723, 9.815, 7.277], [6.281, 4.722, 6.146], [6.855, 5.044, 7.635], [4.933, 3.802, 6.218], [8.547, 2.899, 7.554], [9.44, 5.187, 6.481], [0.447, 2.175, 8.147], [0.943, 2.064, 6.578], [4.836, 10.209, 7.175], [3.935, 0.602, 13.989], [9.384, 3.183, 11.595], [0.811, 4.445, 21.735], [9.424, 7.098, 21.519], [0.877, 6.349, 25.444], [0.872, 8.791, 25.506], [9.626, 2.403, 25.083], [2.622, 6.398, 23.486], [4.372, 6.348, 25.443], [2.623, 1.151, 23.502], [2.622, 7.644, 25.075], [2.846, 5.856, 17.934], [5.386, 4.273, 15.174], [9.623, 9.123, 23.693], [10.216, 2.162, 19.911], [6.125, 2.403, 25.084], [7.155, 9.679, 16.701], [5.848, 2.05, 21.514], [6.932, 7.048, 15.51], [2.819, 7.426, 21.482], [6.12, 6.402, 23.485], [8.169, 4.106, 19.319], [0.876, 4.986, 23.968], [2.623, 3.869, 23.686], [7.874, 8.791, 25.508], [0.874, 3.548, 25.502], [7.782, 10.284, 21.884], [9.623, 7.647, 25.076], [5.885, 1.52, 19.646], [4.672, 0.048, 21.833], [3.055, 9.134, 20.238], [4.163, 5.213, 21.931], [6.48, 6.131, 19.4], [9.236, 3.662, 20.903], [4.374, 10.238, 23.984], [0.825, 0.09, 21.754], [9.626, 6.399, 23.489], [8.952, 2.779, 16.452], [7.875, 10.239, 23.986], [6.125, 3.874, 23.689], [7.875, 1.106, 25.461], [2.624, 2.401, 25.084], [0.874, 10.238, 23.985], [9.627, 3.869, 23.684], [7.877, 4.985, 23.965], [0.877, 1.104, 25.46], [4.372, 8.789, 25.504], [9.36, 0.345, 20.647], [4.375, 1.103, 25.459], [4.883, 7.675, 21.531], [3.643, 2.454, 21.341], [8.008, 2.255, 21.434], [1.973, 4.158, 19.081], [6.125, 9.127, 23.696], [7.877, 3.548, 25.499], [6.124, 1.155, 23.502], [6.123, 7.645, 25.075], [8.528, 7.243, 17.648], [6.224, 9.137, 21.267], [0.891, 7.506, 21.678], [4.373, 4.985, 23.967], [2.623, 9.124, 23.693], [8.064, 5.166, 21.862], [9.624, 1.15, 23.503], [7.452, 7.608, 21.584], [7.872, 6.351, 25.439], [8.082, 0.109, 19.133], [2.668, 4.188, 20.988], [9.498, 6.268, 19.708], [9.476, 8.741, 20.342], [4.373, 3.546, 25.5], [6.199, 3.495, 18.678], [2.643, 0.562, 21.081], [6.105, 5.919, 21.279], [6.532, 0.342, 18.002], [2.756, 5.688, 14.395], [3.524, 9.283, 16.397], [4.082, 6.644, 13.781], [8.476, 4.201, 15.013], [4.069, 3.198, 16.268], [5.217, 0.628, 13.001], [5.865, 9.237, 19.322], [4.374, 10.221, 17.639], [10.305, 3.84, 17.524], [9.233, 7.925, 14.641], [9.874, 8.959, 16.698], [2.366, 4.472, 13.233], [4.085, 9.777, 14.872], [0.504, 10.245, 17.151], [2.128, 1.382, 19.408], [2.41, 2.561, 16.964], [0.516, 8.296, 14.904], [5.861, 3.865, 20.688], [4.472, 4.427, 18.017], [1.061, 2.607, 18.29], [4.178, 8.956, 18.856], [6.96, 5.215, 15.375], [1.378, 8.785, 13.295], [1.746, 9.482, 16.135], [8.031, 5.795, 18.62], [5.276, 2.14, 17.253], [2.988, 6.184, 19.986], [1.057, 6.911, 18.048], [0.552, 9.669, 18.775], [8.564, 1.362, 15.139], [7.208, 4.817, 17.213], [7.565, 2.07, 17.641], [8.142, 8.239, 16.116], [10.136, 7.965, 18.588], [10.51, 1.379, 17.07]]}, "run_times": ["melt and quench of 2 cells with the learned potential PET-MAD, 64 runs (180 atoms): 3,320 to 6,117 s each on 4 vCPUs (AMD EPYC, Intel Xeon).", "r²SCAN relaxation, 128 runs (180 atoms): 128 to 906 s each on 16 vCPUs (AMD EPYC, Intel Xeon).", "HSE06 single point, 4 runs (180 atoms): 454 to 671 s each on 16 vCPUs (AMD EPYC)."]}